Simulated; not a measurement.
{"film": "amorphous In–Ga–Zn oxide (In:Ga:Zn = 2:1:1)", "defect": "one added O", "method": "Plane-wave PAW DFT in our DFT code, at the one k-point (¼, ¼, ¼) and at the film's own fixed lattice. r²SCAN found the structures, with the middle of a smooth cutoff at 330 eV in the searches and then at 540 eV. HSE06, DD-PBE0 and HISS are single points at those structures, at 510 eV. DD-PBE0 has 1/ε∞ = 0.267 of exact exchange, by the film's calculated ε∞, and HISS is a double range-separated hybrid. An even number of electrons was relaxed without spin, and then tested for a lower magnetic state in r²SCAN, but in the hybrids only at a peroxide's saddles with a narrow gap. \"HSE06, relaxed\" is no single point, but has each structure converged again in HSE06. At each charge DFT relaxed starting structures about the site. Where a first round of those gave a form of the wanted sort, with an even number of electrons, a learned potential proposed more. The lowest form of that sort was taken, which needn't be the lowest in the cell. Where hops were searched, it then settled, step by step, into any lower minimum that it reaches with its charge kept, either over less than 0.2 eV or, if that minimum is no hop away, by a way no higher than its lowest hop. The film wasn't annealed about it. At −2 the added O is an oxide ion like the rest, and is taken to be the one that is left over when all O are matched to the perfect film's sites by the least movement. At 0 two O are bonded, as a peroxide. The first starts lay within about 3.5 Å of the chosen O, and were followed wherever they relaxed to. The charge −1, which has one hole within 4.2 Å of the added O, was searched from their forms. A single hole counts as trapped if two atoms have at least 0.45 of its spin in r²SCAN, by Hirshfeld's moments. r²SCAN tends to spread a hole, and to distort the film too little about it. It may find none where a hybrid would, and the hybrids' single points may bind one too weakly. That, or a missed form, would make the correlation energy U too low. So a hole was also relaxed in HSE06 directly, with the metals pushed back from one O near the defect, and the spin set there. It began from r²SCAN's lowest minimum, or from the form with no hole, and r²SCAN's starts may include its result. In \"HSE06, relaxed\", levels and comparisons between sites take the lower of the two forms, unless that hole went over 4.2 Å away. Where it's over 0.1 eV the lower, those comparisons leave out the other methods' values that involve this charge, as a film's means always do. They leave out those values in every method where HSE06's hole didn't stay at the defect, and r²SCAN's lies over 0.2 eV above one that spread or went elsewhere. A formation energy has the Fermi level at the same method's conduction edge, counts O from ½O₂ at rest, and has Kumagai and Oba's correction for a charge's images. A level (q/q′) is the Fermi level at which those charges' lowest forms tie. Unless they say otherwise, levels are counted from the same method's conduction edge in the perfect cell, with its atoms at rest, so a positive one is in the band. The valence edge is that cell's highest filled level, and a level under it means that the holes would rather be in the band. Two charges' forms may lie at different places, and what is calculated from both then includes the energy of that move. A site that has no such form, as one that traps nothing, has no value. Two sites that lead to one form count once. Each quantity is over the sites that have it in all the methods shown, if there are at least four, and a method that lacks over a fifth of its sites isn't shown. Any groups are by the metals about the defect's anion, or for a level or a filling about the O that was taken out.", "film's_making": "The film is modelled by 8 cubic, periodic and stoichiometric cells of 171 atoms, with no surface and no hydrogen of their own. A learned potential cooled each from a melt, at 10 K/ps from 1,900 to 700 K, at no pressure. r²SCAN relaxed the cells to zero pressure, though a cube keeps a shear stress of about 1 GPa, and aged them: it put a vacancy (neutral, and +2) or a proton at each O, or a hydride beside each metal atom, relaxed, undid that and relaxed again, and kept any form that was over 0.04 eV lower with no O–O or metal–metal bond. A wider search can still find lower ones. A sputtered or ALD film isn't made so, and its structure may differ.", "known_errors": {"levels": "At 30 sites of ten such defects in three compositions, r²SCAN's search was repeated with up to twice the starts and other random shakes. Of their 55 forms, 51 kept their energy within 0.05 eV. The other four differed by 0.3 to 0.5 eV (20 to 35% of r²SCAN's mean gap), two each way, so a search can miss a lower form. In cells four times as large, relaxed again in r²SCAN at the lower cutoff and with no new search, 55 formation energies moved by 0.13 eV, and 39 levels by 0.12 (root mean squares; both about 9% of that gap). Those of charged added O, of two holes and of two trapped electrons moved by up to 0.5. At the same structures, 16 r²SCAN levels differed in VASP by 0.04 eV, and 47 formation energies by 0.08 (root mean squares; 3 and 6% of that gap). From each method's conduction edge, 27 two-electron levels of added O, and of N, F or Cl in an O's place, lay on average 0.60 eV higher in r²SCAN than in the RPA with G₀W₀'s edge, and 0.42 higher in HSE06 (20 and 14% of G₀W₀'s gap). DD-PBE0's and HISS's differed from the RPA's by 2 and 4% of it (root mean squares)."}, "lab_check": {"levels": "No energy or level of this defect in an amorphous film was compared with a measurement, so those and their trends with composition are unchecked. We found no sound measured energy of a peroxide of In, Ga or Zn. In crystals, the enthalpies of making Li₂O₂, SrO₂ and BaO₂ from their metals' oxides and O₂ were compared with measured ones, at 298 K and with r²SCAN's harmonic modes. HSE06's were too high by 0.29 eV for each added O (a root mean square; 49% of their size), which misses our bar of 0.2 eV, DD-PBE0's by 49%, HISS's by 41% and r²SCAN's by 27%. HSE06's changes between metals were off by 17% of the measured changes, within our bar of 50%. HSE06's gap of amorphous InGaZnO₄ is 21% under measured ones, and DD-PBE0's and HISS's are 8 to 9% over."}, "density_g/cm³": 6.1, "sites": "16 in 8 cells, each an O that was chosen at random, apart from its cell's others", "of_which_had_their_hops_searched,_and_so_could_settle_lower": 16, "mean_gap_eV": {"r²SCAN": 1.25, "HSE06": 2.33, "DD-PBE0": 3.19, "HISS": 3.26, "HSE06, relaxed": 2.4}, "sites_with_a_form_from_r²SCAN's_search,_by_charge": {"0": 16, "−1": 16, "−2": 16}, "sites_with_both_even_charges,_by_the_stablest_at_the_conduction_edge": {"r²SCAN": {"−2": 16}, "HSE06": {"−2": 16}, "DD-PBE0": {"−2": 16}, "HISS": {"−2": 16}, "HSE06, relaxed": {"−2": 15}}, "the level (0/−2) from the conduction edge, in eV": {"sites": 15, "mean": {"r²SCAN": -0.72, "HSE06": -0.87, "DD-PBE0": -1.24, "HISS": -1.31, "HSE06, relaxed": -0.91}, "standard_deviation": {"r²SCAN": 0.2, "HSE06": 0.2, "DD-PBE0": 0.19, "HISS": 0.19, "HSE06, relaxed": 0.2}, "least": {"r²SCAN": -1.03, "HSE06": -1.14, "DD-PBE0": -1.5, "HISS": -1.58, "HSE06, relaxed": -1.19}, "most": {"r²SCAN": -0.19, "HSE06": -0.34, "DD-PBE0": -0.71, "HISS": -0.79, "HSE06, relaxed": -0.37}}, "the level (0/−1) from the conduction edge, in eV": {"sites": 15, "mean": {"HSE06, relaxed": -0.51}, "standard_deviation": {"HSE06, relaxed": 0.29}, "least": {"HSE06, relaxed": -1.05}, "most": {"HSE06, relaxed": 0.05}}, "the level (−1/−2) from the conduction edge, in eV": {"sites": 13, "mean": {"HSE06, relaxed": -1.32}, "standard_deviation": {"HSE06, relaxed": 0.24}, "least": {"HSE06, relaxed": -1.58}, "most": {"HSE06, relaxed": -0.79}}, "the level (0/−2) over the valence edge, in eV": {"sites": 15, "mean": {"r²SCAN": 0.52, "HSE06": 1.45, "DD-PBE0": 1.94, "HISS": 1.95, "HSE06, relaxed": 1.49}, "standard_deviation": {"r²SCAN": 0.2, "HSE06": 0.18, "DD-PBE0": 0.18, "HISS": 0.16, "HSE06, relaxed": 0.19}, "least": {"r²SCAN": 0.25, "HSE06": 1.22, "DD-PBE0": 1.71, "HISS": 1.68, "HSE06, relaxed": 1.27}, "most": {"r²SCAN": 0.99, "HSE06": 1.91, "DD-PBE0": 2.39, "HISS": 2.37, "HSE06, relaxed": 1.96}}, "the level (0/−1) over the valence edge, in eV": {"sites": 15, "mean": {"HSE06, relaxed": 1.89}, "standard_deviation": {"HSE06, relaxed": 0.27}, "least": {"HSE06, relaxed": 1.46}, "most": {"HSE06, relaxed": 2.38}}, "the level (−1/−2) over the valence edge, in eV": {"sites": 13, "mean": {"HSE06, relaxed": 1.07}, "standard_deviation": {"HSE06, relaxed": 0.24}, "least": {"HSE06, relaxed": 0.81}, "most": {"HSE06, relaxed": 1.54}}, "the correlation energy U, which is the second electron's level less the first's, in eV": {"sites": 14, "mean": {"HSE06, relaxed": -0.86}, "standard_deviation": {"HSE06, relaxed": 0.28}, "least": {"HSE06, relaxed": -1.45}, "most": {"HSE06, relaxed": -0.47}}, "the formation energy at charge 0, in eV": {"sites": 16, "mean": {"r²SCAN": 0.7, "HSE06": 0.91, "DD-PBE0": 0.9, "HISS": 0.85, "HSE06, relaxed": 0.91}, "standard_deviation": {"r²SCAN": 0.18, "HSE06": 0.17, "DD-PBE0": 0.17, "HISS": 0.21, "HSE06, relaxed": 0.17}, "least": {"r²SCAN": 0.39, "HSE06": 0.56, "DD-PBE0": 0.55, "HISS": 0.46, "HSE06, relaxed": 0.55}, "most": {"r²SCAN": 1.08, "HSE06": 1.3, "DD-PBE0": 1.29, "HISS": 1.25, "HSE06, relaxed": 1.28}}, "the formation energy at charge −1, in eV": {"sites": 14, "mean": {"HSE06, relaxed": 0.37}, "standard_deviation": {"HSE06, relaxed": 0.22}, "least": {"HSE06, relaxed": 0.02}, "most": {"HSE06, relaxed": 0.72}}, "the formation energy at charge −2, in eV": {"sites": 13, "mean": {"r²SCAN": -0.77, "HSE06": -0.87, "DD-PBE0": -1.63, "HISS": -1.81, "HSE06, relaxed": -0.95}, "standard_deviation": {"r²SCAN": 0.34, "HSE06": 0.33, "DD-PBE0": 0.33, "HISS": 0.33, "HSE06, relaxed": 0.33}, "least": {"r²SCAN": -1.4, "HSE06": -1.46, "DD-PBE0": -2.21, "HISS": -2.37, "HSE06, relaxed": -1.56}, "most": {"r²SCAN": 0.01, "HSE06": -0.12, "DD-PBE0": -0.88, "HISS": -1.12, "HSE06, relaxed": -0.19}}}